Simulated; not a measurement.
{"formula": "Rb3ErAc2Se6", "space_group": "C2/m", "property": "band gap", "method": {"name": "HSE06, without phonons or spin–orbit coupling", "program": "our DFT code", "known_error": "In our tests on six semiconductors with 4f electrons in the core, HSE06's gap was narrower than the measured one, mostly an edge of absorption, by 0.35 eV on average and by up to 0.6."}, "notes": ["Real 4f levels can lie within the gap, and absorb light below it.", "The gap with spin–orbit coupling isn't calculated, since our PAW files with 4f electrons in the core are only scalar-relativistic.", "Spin–orbit coupling, which is left out, may narrow this gap.", "Coordinates of k are in the reciprocal axes of the conventional cell.", "The remaining notes are on the crystal's structure and ground state.", "Er is calculated as trivalent, with its 4f electrons held in the core, so their moment and levels are left out. Its PAW file is pslibrary's, regenerated with an added f projector that was set by agreement with VASP."], "structure": {"cell": {"a": 7.69, "b": 13.32, "c": 8.314, "beta": 108.03}, "sites": [["Rb", "2a", 0, 0, 0], ["Rb", "4g", 0, 0.3302, 0], ["Er", "2d", 0, 0.5, 0.5], ["Ac", "4h", 0, 0.1663, 0.5], ["Se", "4i", 0.2574, 0, 0.7056], ["Se", "8j", 0.2242, 0.3441, 0.7048]], "relaxed_in": "r²SCAN+rVV10", "starting_structure": "a calculated one from the Alexandria database"}, "values": {"band_gap_eV": 3.12, "gap_type": "indirect", "valence_top_at": "Γ", "conduction_bottom_at": "zone-boundary point k = (0, 1, 0)", "least_direct_gap_eV": 3.35, "least_direct_gap_at": "zone-boundary point k = (0.5, 0.5, −0.5)", "band_gap_with_spin_orbit_eV": null}, "ground_state": {"method": "r²SCAN+rVV10", "program": "our DFT code", "energy_above_hull_meV_per_atom": 18, "band_gap_eV": 2.65, "magnetic_order_without_4f_moments": "none"}, "run_times": {"this_property": ["Our DFT code, HSE06 single point with band energies (12 atoms, 3×3×3 k-mesh, bands at 5 k-points): 3.6 min on 32 vCPUs (Intel Xeon)."]}}